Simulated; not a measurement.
{"material": "amorphous SiO₂/largely crystalline HfO₂ with an oxide layer of Li, at 3.6×10¹⁴ cations/cm²", "family": "thinner and thicker dipole layers between amorphous silica and largely crystalline hafnia", "design": {"dopant": "Li", "codopant": null, "share": 50, "cations": 4}, "added_cations_1e14_per_cm2": {"Li": 3.63}, "method": "Learned potentials made this structure. NEP89 quenched the two films, and PET-MAD relaxed them, and then, with every mass set to 25 u, melted the middle of the stack at 5000 K, held it at 3200 K for 4.5 ps, cooled it to 1400 K in 9 ps and then to 100 K, and relaxed it. r²SCAN at 500 eV (PAW, Γ point, dipole correction) then relaxed it for up to 12 steps, towards 0.12 eV/Å. Atoms tagged 0 stayed where the potentials put them, and those tagged 2 moved as one body. The undoped stacks' and crystalline oxides' values were calculated beforehand in the DFT code, with the same PAW files. A threshold shift is the vacuum step of a blank, which is the same stack with a layer of HfO₂, less this stack's. The blank's layer has as many cations as this one. What HSE06 adds to the blank is taken from a blank with eight. No cell was tested for whether bonds still join the silica to the hafnia.", "check_against_measurements": "At this dose the method failed its check. With La, Al and Y, mean shifts from the blank were 0.165 V off, where predicting no shift gives 0.166, though the three came out in the measured order. From the stack with no layer, which wasn't the check's zero, they were 0.05 V off. The measured values were interpolated or scaled from other doses, and the other elements and quantities are unchecked at this one. No measured shift was compared for Li.", "limits": "There is no silicon channel, gate metal or fixed charge, and the layer was put at the interface by hand. The potentials have no explicit long-range electrostatics. PET-MAD's energies favour large dipoles more than r²SCAN's do, so it probably exaggerates differences between layers. The slab's free faces can set its gap. The melt's height is fixed by an assumed volume for each oxide, which the added thickness mostly repeats.", "note": "This is one small glass. Its step scatters from glass to glass by 0.6 to 1.2 V, depending on the layer, so only the mean of many is a prediction. A state's shares are as the DFT code divides it among the atoms, and another division would give other shares.", "zero_of_the_shifts": "The blank only adds HfO₂ to HfO₂, which should shift nothing, yet its vacuum step lies 0.21 ± 0.05 V from that of the stack with no layer, for an unknown cause. So the zero of these shifts is unsure by about that much, and those from the blank were mostly more negative than the measured ones.", "threshold_shift_of_all_cells_V": {"mean": -0.721, "standard_error": 0.085, "cells": 127, "mean_from_the_stack_with_no_layer": -0.509}, "r2SCAN": {"vacuum_step_hafnia_less_silica_eV": -0.554, "slab_gap_eV": 4.189, "highest_filled_state_shares": {"Si": 0.06, "O": 0.93, "Hf": 0.0, "Li": 0.01}, "lowest_empty_state_shares": {"Si": 0.0, "O": 0.4, "Hf": 0.6, "Li": 0.0}, "threshold_shift_V": -1.309, "largest_force_left_eV_per_angstrom": 0.061, "dopants": {"Li": {"effective_coordination_number": 3.45, "oxygen_bond_angstrom": 2.042, "share_of_its_oxygens_on_Si": 0.79, "share_of_its_oxygens_on_Hf": 0.57}}, "Si_O_Si_bridges": 42, "oxygens_on_one_Si": 13, "O_O_bonds": 0}, "structure_from_the_learned_potentials": {"cell_angstrom": [10.5, 10.5, 27.0], "elements": "Si O Si O O O O O O Si O O O O Si Si O Si O Si O O O O Si O Si Si O O Si O O Si Si Si O O O Si O Si O O O Si Si Si Si O O O O O O O O O O O Si Si O O Si O O Si O O O O Hf O O O O O O O O O O O Hf Hf Hf O Hf O O O O O Hf Hf O O Hf O Hf O O O Hf O O O O Hf Hf O O Hf O O O O Hf Hf O O Hf Hf O O Hf O O Hf O O O Hf Hf O O O Hf O Hf O Hf O O Li O Li Li Li", "tags": "111010101100101011100001100001100000100110101101111001101110001000011100111121222112111212221112212122221211222122212111211211122111122112212222111111", "positions_angstrom": [[4.614, 10.163, 12.451], [0.333, 1.335, 10.686], [2.35, 8.787, 11.532], [9.895, 1.526, 6.25], [4.704, 2.77, 12.673], [2.95, 8.216, 5.527], [3.714, 8.76, 12.426], [3.954, 6.67, 8.952], [7.545, 5.144, 14.93], [0.991, 1.062, 12.178], [7.539, 0.433, 5.481], [5.524, 9.154, 5.452], [1.505, 7.382, 11.752], [8.316, 4.594, 7.893], [7.637, 9.502, 11.642], [4.426, 3.384, 8.775], [10.416, 1.549, 13.235], [7.177, 4.552, 9.117], [2.472, 2.542, 10.21], [0.412, 2.685, 6.792], [1.203, 8.597, 7.439], [1.874, 0.763, 8.417], [1.94, 2.366, 6.376], [7.373, 6.048, 9.743], [8.216, 6.382, 11.088], [10.326, 4.081, 6.228], [7.068, 9.426, 5.923], [8.041, 10.284, 8.522], [0.317, 2.795, 8.421], [5.457, 8.388, 10.15], [9.37, 2.383, 14.159], [9.375, 7.399, 7.473], [2.1, 6.208, 7.022], [9.219, 7.242, 5.855], [4.06, 9.236, 6.182], [2.875, 1.327, 7.227], [9.096, 1.444, 15.462], [3.12, 4.274, 8.447], [8.546, 5.795, 5.53], [6.336, 6.113, 14.431], [6.118, 9.654, 12.241], [1.636, 7.568, 6.249], [8.013, 7.923, 11.433], [5.764, 4.244, 8.422], [7.412, 3.588, 10.395], [3.712, 2.22, 11.36], [8.265, 1.59, 6.358], [4.219, 8.273, 9.232], [0.605, 6.853, 10.529], [4.742, 3.099, 10.35], [7.822, 10.201, 10.15], [0.289, 7.352, 5.322], [3.415, 0.221, 6.183], [9.808, 5.95, 10.863], [2.798, 8.803, 9.974], [9.588, 9.929, 8.186], [7.863, 5.425, 12.317], [4.156, 0.636, 11.226], [7.983, 2.762, 13.321], [7.849, 1.303, 7.937], [10.303, 8.498, 8.236], [2.657, 5.803, 8.496], [1.365, 5.839, 9.505], [7.112, 9.356, 7.555], [8.732, 4.411, 6.349], [4.313, 8.902, 7.733], [8.168, 8.371, 5.321], [1.241, 1.837, 9.458], [1.424, 9.998, 12.096], [0.014, 8.142, 9.777], [4.19, 2.051, 7.873], [7.878, 3.098, 5.856], [3.566, 2.163, 14.396], [5.551, 5.305, 13.269], [0.924, 5.802, 18.034], [5.398, 6.098, 15.81], [0.706, 4.249, 21.678], [2.382, 3.594, 17.284], [4.207, 4.249, 21.678], [0.706, 9.498, 21.679], [9.458, 1.84, 19.669], [4.238, 0.781, 17.976], [10.045, 3.809, 14.656], [7.707, 9.497, 21.678], [7.666, 9.365, 14.885], [3.916, 4.681, 16.266], [5.754, 7.276, 17.555], [4.208, 9.498, 21.678], [2.329, 7.341, 17.617], [5.958, 9.815, 19.859], [5.955, 1.842, 19.669], [9.458, 9.815, 19.858], [9.377, 8.911, 15.648], [8.394, 9.934, 13.008], [0.912, 4.686, 16.206], [2.456, 8.347, 21.249], [4.204, 7.058, 21.616], [6.306, 0.122, 15.797], [9.458, 3.098, 21.251], [4.834, 2.824, 15.984], [4.208, 5.683, 20.148], [7.709, 4.248, 21.679], [7.71, 7.056, 21.619], [4.208, 1.808, 21.625], [9.452, 7.723, 17.215], [2.457, 4.567, 19.86], [4.132, 8.362, 17.207], [10.018, 3.547, 17.254], [9.458, 4.562, 19.856], [5.958, 3.098, 21.252], [9.458, 8.347, 21.25], [7.352, 8.249, 16.94], [0.707, 7.056, 21.622], [4.209, 0.436, 20.153], [2.451, 7.093, 19.665], [4.213, 5.752, 18.027], [0.708, 1.807, 21.624], [2.56, 1.041, 15.67], [8.33, 4.618, 16.668], [6.621, 3.751, 12.281], [2.459, 1.845, 19.67], [2.626, 3.919, 14.827], [9.332, 1.651, 17.462], [2.457, 3.1, 21.253], [0.646, 0.853, 17.966], [0.764, 8.475, 17.531], [2.44, 1.634, 17.533], [5.958, 4.565, 19.86], [5.958, 7.091, 19.667], [6.072, 1.423, 17.255], [7.608, 5.866, 17.978], [7.454, 2.914, 17.198], [2.375, 1.931, 12.548], [7.708, 0.433, 20.151], [0.707, 5.685, 20.149], [7.757, 0.517, 18.05], [6.75, 7.663, 14.197], [7.707, 1.806, 21.621], [0.709, 0.435, 20.152], [9.787, 6.074, 16.097], [7.71, 5.682, 20.149], [9.46, 7.09, 19.667], [5.957, 8.348, 21.248], [2.458, 9.819, 19.861], [2.416, 6.133, 15.983], [4.29, 9.935, 15.765], [4.377, 0.299, 13.894], [10.165, 4.573, 9.107], [9.068, 5.23, 13.811], [5.437, 7.717, 11.832]]}, "structure_after_r2SCAN": {"cell_angstrom": [10.5, 10.5, 27.0], "elements": "Si O Si O O O O O O Si O O O O Si Si O Si O Si O O O O Si O Si Si O O Si O O Si Si Si O O O Si O Si O O O Si Si Si Si O O O O O O O O O O O Si Si O O Si O O Si O O O O Hf O O O O O O O O O O O Hf Hf Hf O Hf O O O O O Hf Hf O O Hf O Hf O O O Hf O O O O Hf Hf O O Hf O O O O Hf Hf O O Hf Hf O O Hf O O Hf O O O Hf Hf O O O Hf O Hf O Hf O O Li O Li Li Li", "tags": "111010101100101011100001100001100000100110101101111001101110001000011100111121222112111212221112212122221211222122212111211211122111122112212222111111", "positions_angstrom": [[4.507, 10.107, 12.371], [0.268, 1.232, 10.578], [2.27, 8.701, 11.486], [9.895, 1.526, 6.25], [4.472, 2.79, 12.656], [2.95, 8.216, 5.527], [3.643, 8.682, 12.354], [3.954, 6.67, 8.952], [6.987, 4.805, 14.592], [0.824, 0.921, 12.09], [7.539, 0.433, 5.481], [5.524, 9.154, 5.452], [1.47, 7.277, 11.716], [8.316, 4.594, 7.893], [7.528, 9.44, 11.594], [4.426, 3.384, 8.775], [10.196, 1.393, 13.09], [7.174, 4.538, 9.093], [2.416, 2.583, 10.184], [0.412, 2.685, 6.792], [1.203, 8.597, 7.439], [1.874, 0.763, 8.417], [1.94, 2.366, 6.376], [7.293, 6.034, 9.71], [8.145, 6.335, 11.054], [10.326, 4.081, 6.228], [7.068, 9.426, 5.923], [8.041, 10.284, 8.522], [0.317, 2.795, 8.421], [5.397, 8.409, 10.192], [9.03, 2.151, 13.93], [9.375, 7.399, 7.473], [2.1, 6.208, 7.022], [9.219, 7.242, 5.855], [4.06, 9.236, 6.182], [2.875, 1.327, 7.227], [8.691, 1.178, 15.207], [3.12, 4.274, 8.447], [8.546, 5.795, 5.53], [5.981, 6.042, 14.168], [6.052, 9.696, 12.279], [1.636, 7.568, 6.249], [7.936, 7.871, 11.38], [5.764, 4.244, 8.422], [7.396, 3.552, 10.342], [3.61, 2.188, 11.323], [8.265, 1.59, 6.358], [4.191, 8.277, 9.23], [0.55, 6.794, 10.495], [4.73, 3.059, 10.351], [7.766, 10.174, 10.13], [0.289, 7.352, 5.322], [3.415, 0.221, 6.183], [9.735, 5.906, 10.78], [2.736, 8.76, 9.931], [9.588, 9.929, 8.186], [7.804, 5.337, 12.247], [4.076, 0.609, 11.154], [7.679, 2.5, 13.056], [7.849, 1.303, 7.937], [10.303, 8.498, 8.236], [2.657, 5.803, 8.496], [1.337, 5.808, 9.47], [7.112, 9.356, 7.555], [8.732, 4.411, 6.349], [4.313, 8.902, 7.733], [8.168, 8.371, 5.321], [1.215, 1.824, 9.438], [1.291, 9.869, 12.034], [-0.003, 8.118, 9.772], [4.19, 2.051, 7.873], [7.878, 3.098, 5.856], [3.233, 2.036, 14.27], [5.315, 5.531, 12.781], [0.347, 5.741, 17.739], [4.966, 5.992, 15.489], [0.261, 4.065, 21.416], [1.919, 3.463, 17.052], [3.763, 4.066, 21.416], [0.262, 9.314, 21.417], [9.014, 1.656, 19.407], [3.781, 0.592, 17.719], [9.638, 3.595, 14.452], [7.262, 9.313, 21.416], [7.472, 9.306, 14.74], [3.486, 4.578, 16.035], [5.414, 7.115, 17.301], [3.764, 9.314, 21.416], [1.968, 7.227, 17.374], [5.513, 9.631, 19.597], [5.511, 1.658, 19.407], [9.014, 9.631, 19.596], [9.081, 8.704, 15.554], [8.338, 9.828, 12.94], [0.474, 4.515, 15.952], [2.012, 8.164, 20.987], [3.759, 6.874, 21.354], [5.944, -0.091, 15.652], [9.014, 2.914, 20.989], [4.419, 2.705, 15.867], [3.763, 5.499, 19.886], [7.265, 4.064, 21.417], [7.265, 6.872, 21.357], [3.764, 1.624, 21.363], [9.157, 7.435, 17.08], [2.012, 4.383, 19.598], [3.769, 8.199, 16.958], [9.57, 3.374, 16.999], [9.014, 4.378, 19.594], [5.513, 2.914, 20.99], [9.014, 8.163, 20.988], [7.074, 8.057, 16.933], [0.263, 6.872, 21.36], [3.764, 0.252, 19.891], [2.007, 6.91, 19.403], [3.786, 5.614, 17.777], [0.264, 1.623, 21.362], [2.07, 0.947, 15.412], [7.866, 4.387, 16.363], [6.442, 3.74, 12.146], [2.015, 1.661, 19.408], [2.253, 3.809, 14.59], [8.911, 1.472, 17.227], [2.013, 2.916, 20.991], [0.223, 0.693, 17.713], [0.411, 8.347, 17.37], [2.004, 1.493, 17.284], [5.514, 4.381, 19.598], [5.514, 6.907, 19.405], [5.644, 1.233, 17.059], [7.13, 5.581, 17.701], [7.045, 2.689, 16.92], [2.181, 1.807, 12.427], [7.264, 0.249, 19.889], [0.262, 5.501, 19.887], [7.348, 0.343, 17.821], [6.584, 7.542, 14.129], [7.263, 1.622, 21.359], [0.264, 0.251, 19.89], [9.291, 5.853, 15.741], [7.265, 5.498, 19.887], [9.016, 6.906, 19.405], [5.513, 8.164, 20.986], [2.014, 9.635, 19.599], [1.968, 5.993, 15.773], [4.006, 9.707, 15.563], [4.127, 0.236, 13.788], [10.126, 4.516, 9.186], [8.787, 5.239, 13.836], [5.209, 7.386, 11.758]]}, "run_times": ["melt and quench of 2 cells with the learned potential PET-MAD, 64 runs (150 atoms): 2,123 to 4,184 s each on 4 vCPUs (AMD EPYC, Intel Xeon).", "r²SCAN relaxation, 127 runs (150 atoms): 63 to 584 s each on 16 vCPUs (AMD EPYC, Intel Xeon).", "HSE06 single point, 4 runs (150 atoms): 293 to 664 s each on 16 vCPUs (AMD EPYC)."]}